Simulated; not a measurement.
{"material": "amorphous SiO₂/largely crystalline HfO₂ with an oxide layer of 75% Sr and 25% Nd", "family": "dipole layers between amorphous silica and largely crystalline hafnia", "design": {"dopant": "Nd", "codopant": "Sr", "share": 75}, "added_cations_1e14_per_cm2": {"Nd": 1.81, "Sr": 5.44}, "method": "Learned potentials made this structure. NEP89 quenched the two films, and PET-MAD relaxed them, and then, with every mass set to 25 u, melted the middle of the stack at 5000 K, held it at 3200 K for 4.5 ps, cooled it to 1400 K in 9 ps and then to 100 K, and relaxed it. r²SCAN in our DFT code at 500 eV (PAW, Γ point, dipole correction) then relaxed it for up to 12 steps, towards 0.12 eV/Å. Atoms tagged 0 stayed where the potentials put them, and those tagged 2 moved as one body. The undoped stacks' and crystalline oxides' values were calculated beforehand in our DFT code, with the same PAW files. A threshold shift is the vacuum step of a blank, which is the same stack with a layer of HfO₂, less this stack's. The learned potential is poor for open 4f shells, so it melted La in place of Nd, and only the DFT relaxation tells the two apart. There Nd is trivalent, with its 4f electrons held in the core, so their levels are left out of the gap.", "check_against_measurements": "This method missed its check: for six elements, differences between mean shifts were 0.32 V off, where 0.25 was allowed and predicting no change gives 0.44. That supports a large change's direction, and not its size. The other quantities are unchecked. No measured shift was compared for Nd. Measured with Sr alone, in other stacks: the most negative of five caps of unknown dose (Kirsch et al., Applied Physics Letters, 2008), whose shifts were 0.25 to 0.6 V in size (Sivasubramani et al., VLSI Symposium 2007).", "limits": "There is no silicon channel, gate metal or fixed charge, and the layer was put at the interface by hand. The potentials have no explicit long-range electrostatics. PET-MAD's energies favour large dipoles more than r²SCAN's do, so it probably exaggerates differences between layers. The slab's free faces can set its gap. The melt's height is fixed by an assumed volume for each oxide, which the added thickness mostly repeats.", "note": "This is one small glass. Its step scatters from glass to glass by 0.6 to 1.2 V, depending on the layer, so only the mean of many is a prediction. A state's shares are as our DFT code divides it among the atoms, and another division would give other shares.", "caution": "Some of these results are doubtful; see the notes after them.", "zero_of_the_shifts": "The blank only adds HfO₂ to HfO₂, which should shift nothing, yet its vacuum step lies 0.26 ± 0.05 V from that of the stack with no layer, for an unknown cause. So the zero of these shifts is unsure by about that much, and those from the blank were mostly more negative than the measured ones.", "threshold_shift_of_all_cells_V": {"mean": -0.955, "standard_error": 0.083, "cells": 128, "mean_from_the_stack_with_no_layer": -0.69}, "r2SCAN": {"vacuum_step_hafnia_less_silica_eV": -1.288, "slab_gap_eV": 3.109, "highest_filled_state_shares": {"O": 0.95, "Si": 0.03, "Hf": 0.0, "Sr": 0.02, "Nd": 0.0}, "lowest_empty_state_shares": {"O": 0.46, "Si": 0.0, "Hf": 0.52, "Sr": 0.01, "Nd": 0.01}, "threshold_shift_V": -0.33, "largest_force_left_eV_per_angstrom": 0.086, "dopants": {"Nd": {"effective_coordination_number": 5.85, "oxygen_bond_angstrom": 2.462, "share_of_its_oxygens_on_Si": 0.31, "share_of_its_oxygens_on_Hf": 0.77}, "Sr": {"effective_coordination_number": 5.7, "oxygen_bond_angstrom": 2.563, "share_of_its_oxygens_on_Si": 0.62, "share_of_its_oxygens_on_Hf": 0.66}}, "Si_O_Si_bridges": 39, "oxygens_on_one_Si": 18, "O_O_bonds": 0}, "structure_from_the_learned_potentials": {"cell_angstrom": [10.5, 10.5, 29.0], "elements": "O O O O Si O Si O O O O O Si O O Si Si Si O Si Si O O O Si O Si O O Si O O O Si O O O O O Si Si O O Si O O O O O Si Si O O O O O O Si Si O Si O O O Si Si O O Si O O Si O O Hf Hf O O O O O O O O O Hf Hf O Hf O Hf Hf Hf Hf O O Hf O Hf O O O O O O O O Hf Hf O Hf Hf Hf O O O Hf O O O O O O Hf O Hf O O O O O O Hf Hf O O O Hf O O O O Hf Hf O Sr O O Sr Sr O Sr O Sr Sr Nd Nd O O O O", "tags": "10110000110111101011100100001110110111110001000101110100000011100101001011211212112221121211122221221211121222221122222121121111121221211112221211111111111111111", "positions_angstrom": [[3.121, 4.204, 12.297], [8.443, 6.073, 7.689], [0.121, 7.748, 12.381], [5.894, 4.536, 11.694], [9.724, 2.888, 8.17], [2.887, 0.908, 7.874], [4.263, 3.494, 6.842], [10.034, 6.24, 5.679], [0.737, 8.913, 10.079], [2.972, 1.575, 12.73], [4.219, 4.968, 6.175], [9.964, 6.604, 10.049], [3.388, 1.84, 9.145], [2.052, 6.747, 10.972], [1.959, 0.231, 15.194], [7.697, 0.242, 5.7], [2.385, 2.826, 11.923], [8.454, 5.959, 6.056], [5.304, 10.087, 11.859], [3.328, 9.813, 15.149], [5.942, 5.625, 12.977], [3.634, 6.554, 8.037], [2.22, 6.694, 5.873], [9.01, 0.656, 11.852], [1.938, 1.7, 6.788], [7.77, 4.581, 5.465], [6.352, 8.117, 5.959], [4.83, 7.526, 5.815], [7.766, 5.287, 9.991], [5.806, 0.324, 10.538], [6.832, 1.566, 10.761], [3.028, 2.708, 6.086], [8.91, 8.865, 8.884], [9.094, 5.649, 9.098], [8.655, 2.882, 6.983], [9.194, 1.952, 9.45], [7.62, 2.572, 16.111], [5.144, 6.975, 12.581], [2.365, 2.389, 10.297], [8.414, 1.854, 10.876], [7.491, 9.409, 8.343], [9.236, 10.458, 5.256], [0.541, 7.594, 7.774], [0.344, 3.626, 13.857], [6.641, 9.567, 5.227], [3.904, 3.24, 8.435], [10.012, 4.357, 8.805], [6.605, 9.775, 9.626], [6.643, 8.289, 7.542], [0.616, 7.403, 10.892], [7.527, 4.644, 11.432], [0.793, 2.978, 12.413], [7.672, 0.173, 7.334], [9.332, 3.094, 14.128], [0.144, 10.117, 7.541], [0.609, 8.67, 5.372], [5.844, 3.1, 6.671], [0.024, 8.908, 8.622], [0.727, 7.261, 6.173], [7.322, 1.73, 5.148], [8.546, 10.335, 13.222], [8.426, 3.328, 11.584], [9.928, 1.205, 15.899], [1.306, 0.767, 5.616], [0.179, 10.134, 5.911], [8.751, 1.993, 15.124], [0.671, 2.4, 7.589], [7.642, 5.721, 12.714], [3.73, 6.478, 6.44], [7.495, 7.1, 5.413], [4.543, 0.968, 9.793], [7.357, 3.101, 6.054], [7.758, 6.813, 18.984], [1.322, 3.15, 15.082], [7.42, 7.109, 23.424], [0.685, 3.541, 19.682], [8.942, 8.873, 16.603], [8.568, 1.859, 23.852], [0.649, 7.803, 15.286], [8.894, 3.61, 22.039], [7.036, 2.527, 18.805], [10.149, 9.003, 20.13], [3.318, 5.355, 23.85], [0.92, 3.606, 21.846], [0.881, 8.858, 23.805], [3.954, 9.123, 18.454], [0.961, 0.171, 19.724], [8.569, 8.857, 23.852], [7.71, 4.071, 17.385], [6.169, 3.611, 21.84], [0.188, 9.618, 15.884], [1.357, 1.978, 16.853], [1.238, 6.819, 19.77], [7.42, 3.609, 23.426], [3.324, 8.862, 23.849], [6.128, 8.86, 23.794], [4.76, 8.861, 22.319], [0.151, 3.383, 17.746], [10.012, 8.859, 22.33], [3.323, 1.859, 23.848], [3.267, 8.845, 13.798], [3.639, 3.609, 22.031], [7.661, 9.833, 18.863], [0.238, 7.255, 18.188], [2.272, 8.901, 19.539], [3.644, 7.11, 22.039], [2.128, 5.094, 19.176], [4.759, 1.861, 22.319], [7.423, 0.108, 23.426], [0.879, 1.86, 23.807], [10.011, 1.86, 22.331], [2.173, 3.608, 23.429], [6.452, 0.81, 19.622], [9.912, 9.834, 13.937], [8.892, 7.112, 22.034], [6.123, 5.36, 23.796], [2.173, 7.109, 23.43], [6.17, 7.108, 21.838], [0.922, 7.112, 21.845], [4.916, 5.399, 20.164], [3.643, 0.112, 22.032], [3.218, 2.602, 16.87], [8.74, 5.358, 16.365], [2.178, 0.109, 23.431], [7.856, 0.904, 14.261], [5.947, 6.981, 19.735], [4.942, 7.401, 17.963], [10.186, 1.768, 20.208], [2.006, 1.962, 19.162], [0.875, 5.363, 23.798], [3.307, 9.031, 16.557], [8.566, 5.362, 23.849], [4.757, 5.359, 22.321], [5.069, 6.301, 16.127], [6.127, 1.862, 23.793], [4.789, 1.763, 20.261], [10.296, 5.368, 20.218], [5.4, 8.87, 13.421], [5.046, 8.754, 20.185], [8.896, 0.109, 22.04], [0.922, 0.108, 21.85], [6.171, 0.108, 21.839], [8.963, 8.32, 18.575], [10.007, 5.362, 22.325], [5.882, 4.791, 17.285], [0.914, 5.524, 16.536], [5.168, 0.177, 18.165], [3.272, 5.855, 15.726], [1.441, 10.217, 12.462], [2.369, 6.49, 13.403], [7.515, 9.095, 13.188], [6.776, 10.136, 16.374], [5.928, 7.865, 15.159], [3.954, 2.927, 14.568], [3.833, 5.52, 10.023], [4.249, 3.445, 18.868], [9.217, 7.032, 14.247], [5.587, 5.05, 14.416], [4.804, 10.474, 14.847], [0.795, 0.035, 17.701], [0.296, 5.239, 13.928]]}, "structure_after_r2SCAN": {"cell_angstrom": [10.5, 10.5, 29.0], "elements": "O O O O Si O Si O O O O O Si O O Si Si Si O Si Si O O O Si O Si O O Si O O O Si O O O O O Si Si O O Si O O O O O Si Si O O O O O O Si Si O Si O O O Si Si O O Si O O Si O O Hf Hf O O O O O O O O O Hf Hf O Hf O Hf Hf Hf Hf O O Hf O Hf O O O O O O O O Hf Hf O Hf Hf Hf O O O Hf O O O O O O Hf O Hf O O O O O O Hf Hf O O O Hf O O O O Hf Hf O Sr O O Sr Sr O Sr O Sr Sr Nd Nd O O O O", "tags": "10110000110111101011100100001110110111110001000101110100000011100101001011211212112221121211122221221211121222221122222121121111121221211112221211111111111111111", "positions_angstrom": [[3.203, 4.217, 12.201], [8.443, 6.073, 7.689], [0.11, 7.72, 12.362], [5.984, 4.492, 11.695], [9.724, 2.888, 8.17], [2.887, 0.908, 7.874], [4.263, 3.494, 6.842], [10.034, 6.24, 5.679], [0.743, 8.921, 10.072], [3.035, 1.596, 12.668], [4.219, 4.968, 6.175], [9.99, 6.61, 10.022], [3.402, 1.834, 9.131], [2.086, 6.795, 10.95], [2.118, 0.251, 15.097], [7.697, 0.242, 5.7], [2.437, 2.845, 11.865], [8.454, 5.959, 6.056], [5.398, 10.109, 11.858], [3.47, 9.813, 15.059], [6.034, 5.608, 12.94], [3.634, 6.554, 8.037], [2.22, 6.694, 5.873], [9.064, 0.623, 11.767], [1.938, 1.7, 6.788], [7.77, 4.581, 5.465], [6.352, 8.117, 5.959], [4.83, 7.526, 5.815], [7.791, 5.287, 9.986], [5.842, 0.352, 10.524], [6.872, 1.593, 10.72], [3.028, 2.708, 6.086], [8.909, 8.859, 8.88], [9.108, 5.654, 9.09], [8.655, 2.882, 6.983], [9.23, 1.926, 9.42], [7.72, 2.59, 16.008], [5.238, 6.951, 12.517], [2.354, 2.352, 10.262], [8.46, 1.844, 10.843], [7.491, 9.409, 8.343], [9.236, 10.458, 5.256], [0.541, 7.594, 7.774], [0.424, 3.656, 13.789], [6.641, 9.567, 5.227], [3.904, 3.24, 8.435], [10.012, 4.357, 8.805], [6.607, 9.776, 9.619], [6.643, 8.289, 7.542], [0.626, 7.406, 10.883], [7.61, 4.626, 11.427], [0.858, 3.037, 12.337], [7.672, 0.173, 7.334], [9.429, 3.092, 14.056], [0.144, 10.117, 7.541], [0.609, 8.67, 5.372], [5.844, 3.1, 6.671], [0.024, 8.908, 8.622], [0.727, 7.261, 6.173], [7.322, 1.73, 5.148], [8.679, 10.314, 13.158], [8.509, 3.312, 11.556], [10.038, 1.207, 15.826], [1.306, 0.767, 5.616], [0.179, 10.134, 5.911], [8.859, 1.988, 15.049], [0.671, 2.4, 7.589], [7.73, 5.718, 12.7], [3.73, 6.478, 6.44], [7.495, 7.1, 5.413], [4.562, 0.978, 9.792], [7.357, 3.101, 6.054], [7.931, 6.798, 18.847], [1.435, 3.167, 14.979], [7.611, 7.11, 23.277], [0.839, 3.527, 19.544], [9.101, 8.808, 16.439], [8.759, 1.86, 23.705], [0.801, 7.799, 15.164], [9.085, 3.611, 21.892], [7.287, 2.513, 18.697], [10.308, 9.017, 19.983], [3.509, 5.356, 23.703], [1.111, 3.607, 21.7], [1.072, 8.859, 23.658], [4.145, 9.133, 18.341], [1.132, 0.157, 19.587], [8.76, 8.858, 23.706], [7.828, 4.078, 17.292], [6.36, 3.612, 21.693], [0.351, 9.609, 15.763], [1.499, 1.991, 16.735], [1.44, 6.804, 19.632], [7.612, 3.61, 23.279], [3.515, 8.864, 23.702], [6.319, 8.861, 23.647], [4.951, 8.862, 22.172], [0.283, 3.395, 17.621], [10.203, 8.86, 22.183], [3.514, 1.86, 23.701], [3.398, 8.841, 13.716], [3.83, 3.61, 21.884], [7.835, 9.817, 18.717], [0.426, 7.262, 18.066], [2.454, 8.915, 19.422], [3.835, 7.111, 21.892], [2.322, 5.07, 19.028], [4.95, 1.862, 22.172], [7.614, 0.109, 23.279], [1.07, 1.862, 23.66], [10.202, 1.861, 22.184], [2.364, 3.609, 23.282], [6.634, 0.823, 19.486], [10.081, 9.885, 13.838], [9.084, 7.113, 21.887], [6.314, 5.361, 23.649], [2.364, 7.11, 23.283], [6.361, 7.109, 21.691], [1.113, 7.113, 21.698], [5.093, 5.389, 20.021], [3.834, 0.113, 21.885], [3.351, 2.651, 16.752], [8.805, 5.391, 16.227], [2.369, 0.11, 23.284], [7.978, 0.889, 14.185], [6.123, 6.97, 19.602], [5.105, 7.404, 17.846], [10.364, 1.765, 20.069], [2.172, 1.981, 19.025], [1.067, 5.364, 23.651], [3.438, 9.035, 16.465], [8.757, 5.363, 23.702], [4.948, 5.36, 22.174], [5.199, 6.267, 16.054], [6.318, 1.863, 23.646], [4.976, 1.775, 20.102], [10.495, 5.378, 20.071], [5.537, 8.834, 13.362], [5.236, 8.753, 20.05], [9.087, 0.11, 21.893], [1.113, 0.109, 21.703], [6.362, 0.109, 21.692], [9.13, 8.303, 18.432], [10.198, 5.363, 22.178], [5.966, 4.74, 17.223], [1.061, 5.519, 16.433], [5.356, 0.175, 18.029], [3.397, 5.899, 15.645], [1.591, 10.193, 12.349], [2.412, 6.529, 13.37], [7.666, 9.054, 13.173], [6.957, 10.111, 16.27], [6.1, 7.809, 15.074], [4.101, 2.901, 14.457], [3.892, 5.574, 10.042], [4.337, 3.469, 18.765], [9.291, 7.024, 14.256], [5.681, 5.015, 14.368], [4.96, 10.44, 14.768], [0.948, 0.037, 17.576], [0.352, 5.262, 13.894]]}, "notes_on_the_results": {"known_limit": "Where our DFT code holds a lanthanide's 4f shell in the core, it uses pslibrary's PAW files with an added f projector. That projector was set by agreement with VASP, so a repeat in VASP isn't wholly independent. "}, "run_times": ["melt and quench of 2 cells with the learned potential PET-MAD, 64 runs (161 atoms): 1,930 to 5,712 s each on 4 vCPUs (AMD EPYC, Intel Xeon).", "r²SCAN relaxation in our DFT code, 128 runs (161 atoms): 146 to 1,354 s each on 16 vCPUs (AMD EPYC, Intel Xeon).", "HSE06 single point in our DFT code, 4 runs (161 atoms): 535 to 1,103 s each on 16 vCPUs (AMD EPYC, Intel Xeon)."]}